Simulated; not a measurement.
{"formula": "KNaMoS4", "space_group": "P2_1/m", "property": "orbital make-up of the electronic states", "method": {"name": "r²SCAN+rVV10, with Löwdin's projections of the states", "program": "our DFT code", "known_error": "In our tests on 61 crystals, our DFT code and VASP agreed within 0.05 eV on a centre and 1 point on a share nine times in ten, but another choice of orbitals often changes a share by 10 to 60% of itself, and typically moves a centre by 0.1 eV, or by 0.3 for an early metal's d and 0.7 for a metal's p."}, "notes": ["Our DFT code projects the states on free atoms' orbitals, made orthogonal by Löwdin's method, and our own script averages over energy, so counts and shares are approximate.", "A shell's centre is the mean energy of the middle 80% of its filled states, over all its element's atoms, and its marks are the means around their 10% and 90% points. Its count includes its share of the bonds, so a formally empty shell has one too.", "Energies are from the valence-band top, and states are counted down to −17 eV. A shell may have gaps between its marks, so its centre is a mean and needn't be a level. Weight in a distant band can pull a mark far out, and the centre too.", "The shares of the highest filled and the lowest empty state are means over any states that are degenerate with them. Those within 0.3 eV can differ, since a flatter band nearby can outweigh that state.", "The rest of the states lies in shells that aren't named, such as most elements' outer s, or in no orbital, as between the atoms. Most metals' empty p shells aren't projected on, so their neighbours' counts and shares take in part of that weight.", "The remaining notes are on the crystal's structure and ground state.", "The gap in r²SCAN+rVV10 is typically 20 to 30% too narrow, by our tests."], "structure": {"cell": {"a": 6.575, "b": 6.805, "c": 8.565, "beta": 108}, "sites": [["K", "2e", 0.2241, 0.25, 0.4297], ["Na", "2e", 0.2705, 0.25, 0.9516], ["Mo", "2e", 0.7088, 0.25, 0.8115], ["S", "2e", 0.8992, 0.25, 0.069], ["S", "2e", 0.9091, 0.25, 0.6481], ["S", "4f", 0.5044, 0.0054, 0.2383]], "relaxed_in": "r²SCAN+rVV10", "starting_structure": "a calculated one from the Alexandria database"}, "values": {"filled_shells": {"K 3p": {"electrons_per_atom": 6.0, "centre_eV": -12.78, "lower_mark_eV": -12.9, "upper_mark_eV": -12.4}, "Mo 4d": {"electrons_per_atom": 4.9, "centre_eV": null, "lower_mark_eV": null, "upper_mark_eV": -2.3}, "S 3p": {"electrons_per_atom": 4.6, "centre_eV": -1.79, "lower_mark_eV": -3.3, "upper_mark_eV": -0.4}}, "shares_within_0.3_eV_of_the_valence_band_top_percent": {"S 3p": 98, "Mo 4d": 1, "the rest": 1}, "shares_within_0.3_eV_of_the_conduction_band_bottom_percent": {"Mo 4d": 55, "S 3p": 33, "the rest": 11}, "shares_of_the_highest_filled_state_percent": {"S 3p": 99, "the rest": 1}, "shares_of_the_lowest_empty_state_percent": {"Mo 4d": 58, "S 3p": 30, "the rest": 12}}, "ground_state": {"method": "r²SCAN+rVV10", "program": "our DFT code", "energy_above_hull_meV_per_atom": 30, "magnetic_order": "none"}, "notes_on_the_results": {"notes": ["Part of Mo 4d lies far down, among the s bands, which pull its lower mark down to −7.6 eV, and can pull its centre too, which comes out at −3.09 eV, so neither is given as a value.", "The highest energy at which K 3p holds most of the states is −12.66 eV, and the next band begins 0.30 eV above that."]}, "run_times": {"this_property": ["Our DFT code, r²SCAN+rVV10 single point with density of states (14 atoms, 48 k-points, 504-point k-mesh for the density of states): 21 s on 16 vCPUs (AMD EPYC)."]}}